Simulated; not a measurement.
{"what": "The passage of one Pb atom through monolayer h-BN with a single B vacancy whose 3 rim atoms are replaced by O.", "series": ["Metals through monolayer h-BN with a single B vacancy whose 3 rim atoms are replaced by O (the metal changes)", "Pb through openings in monolayer h-BN (the opening changes)"], "method": "Plane-wave PAW DFT in our DFT code, with a smooth cutoff about 540 eV, Gaussian smearing of 0.01 eV, a dipole correction and a search for lower electronic states at each minimum and top. Structures, and every value that names no other method, are from r²SCAN+rVV10 on Γ alone, at its own lattice constant. The values of HSE06+rVV10, rev-vdW-DF2, RPBE are single points at those structures, and not their own minima or saddles. HSE06's rVV10 has our DFT code's own fitted damping. RPBE has no dispersion. The periodic cell is neutral, with one guest, and the sheet free-standing, with no substrate, metal film or field. Energies are static, with no zero-point or thermal terms, and with collinear spin and no spin–orbit coupling.", "search": "The learned potential PET-MAD-S 1.6 proposed the structures: it dropped the atom on up to ten spots of each face (or of one, where they're alike) and put it at 16 random places in the sheet, all within 2.3 Å of the defect's middle, and relaxed 15 ways through, of which 2 had their minima relaxed in DFT. The minima and tops given here were then relaxed in r²SCAN+rVV10, with every atom free and the cell fixed, the tops by a climbing elastic band. The atom was also dropped into the widest channel in r²SCAN+rVV10 itself. The path is the lowest over all those hops, which may be joined through copies by symmetry. Hops that looked far lower than the highest weren't climbed. No path was tried on which the atom stays behind in place of one of the sheet's, so a lower route may exist.", "lab_check": "The barriers are unchecked, as we found no measured one for a metal's passage through a known opening. Against related measurements, mostly on supported sheets or bulk crystals, r²SCAN+rVV10 missed two of our marks. Taking a top under the free atom's energy plus 0.3 eV as passable, it gave 4 of 5 reported outcomes (3 of them inferred with DFT's help), but not the only one that was blocked, Au at bilayer silica. For K on graphene it gave a binding 46% (0.46 eV) stronger, and a height just over 7% lower, than those on graphite, against marks of 25% and 7%. It met our marks on 6 bond lengths in graphene's holes (1.2% off on average; 4 are EXAFS fits of N-doped carbon powders) and on adatoms' sites and magnetism (5 of 6 right, but not Co's site).", "known_errors": "The search can miss a lower path or minimum. A second one, with other random starts and twice the effort, moved 5 of 58 random cases' barriers by over 0.1 eV: one down by 0.4 eV (53%), and four up by 8 to 14%. Another learned potential led DFT to a barrier over 0.1 eV lower in 2 of 27 (by 4 to 5%), and to such a deeper minimum in 1 of 28 (by 7% of its binding). Cells about twice as large moved 10 barriers by 0.05 eV on average (1.5% of their mean, but 45% of the smallest), and their binding energies by up to 7%, though the cases that depend most on the k-mesh weren't among them. In 4 cases VASP, on the same structures, differed by up to 0.02 eV in the barrier (at most 8%) and up to 0.13 eV in the binding energy (29% of that one).", "definitions": "A minimum counts if the guest has pulled none of the sheet's atoms from its place and lies within 3.1 Å of the defect's axis, or else only where no other was found. A landing is the lowest such one that an atom dropped from that side relaxed into, which can lie within the sheet, or at which the proposed paths stopped at over 0.5 Å from the middle on that side, if the way from there has the same top. A barrier is the path's top over that landing, so it leaves out the energy to get away again afterwards. The binding energy is the free atom's and the empty sheet's, less that of the deepest minimum that counts, which needn't lie on the path. A height is over the sheet's middle plane, as that lies about the atom. The solid metal is fcc Pb.", "empty_sheet": {"cell": "O3B35N33", "unstrained_lattice_constant_A": 2.499, "faces_are_alike": true, "widest_straight_channel_radius_to_the_nuclei_A": 1.54, "buckling_A": 0.01, "cell_moment_muB": {"r²SCAN+rVV10": 0.0, "HSE06+rVV10": 0.0, "rev-vdW-DF2": 0.0, "RPBE": 0.0}, "highest_filled_and_lowest_empty_level_from_the_upper_vacuum_eV": {"r²SCAN+rVV10": [-6.14, -0.83], "HSE06+rVV10": [-6.69, -1.02]}, "about": "This is the lowest form that was found from starts near the plain cut. One whose atoms have hopped to other sites could be lower.", "largest_move_as_the_opening_relaxed_A": 0.1}, "free_atom_moment_muB": {"r²SCAN+rVV10": 2.0, "HSE06+rVV10": 2.0, "rev-vdW-DF2": 2.0, "RPBE": 2.0}, "outcome": "In r²SCAN+rVV10 the cell's moment is 2 μB at the upper landing and 0 at the top, so the barrier assumes that the spin changes freely on the way.", "energies": {"barrier_from_above_eV": {"r²SCAN+rVV10": 5.98, "HSE06+rVV10": 6.17, "rev-vdW-DF2": 5.57, "RPBE": 5.45}, "binding_energy_eV": {"r²SCAN+rVV10": 0.64, "HSE06+rVV10": 0.58, "rev-vdW-DF2": 0.56, "RPBE": 0.02}, "top_over_the_free_atom_eV": {"r²SCAN+rVV10": 5.34, "HSE06+rVV10": 5.58, "rev-vdW-DF2": 5.01, "RPBE": 5.43}, "deepest_minimum_over_the_solid_metal_eV": {"r²SCAN+rVV10": 2.46}, "top_over_the_solid_metal_eV": {"r²SCAN+rVV10": 8.44}, "deepest_minimum_over_an_adatom_on_the_perfect_sheet_eV": {"r²SCAN+rVV10": -0.11, "HSE06+rVV10": -0.07, "rev-vdW-DF2": -0.07, "RPBE": -0.01}, "top_over_an_adatom_on_the_perfect_sheet_eV": {"r²SCAN+rVV10": 5.87, "HSE06+rVV10": 6.09, "rev-vdW-DF2": 5.49, "RPBE": 5.45}}, "agreement": {"barrier_from_above": "The 4 functionals span 0.72 eV (12% of r²SCAN+rVV10's value), and agree on the sign.", "binding_energy": "The 4 functionals span 0.62 eV (97% of r²SCAN+rVV10's value), and agree on the sign.", "top_over_the_free_atom": "The 4 functionals span 0.57 eV (11% of r²SCAN+rVV10's value), and agree on the sign."}, "rates": {"about": "log₁₀ of the passages a second of an atom at the upper landing, by Arrhenius's law with an assumed, and not calculated, attempt frequency of 10¹³ per second. It leaves out getting away on the far side, and the atom's leaving by easier ways.", "at_100_C": {"r²SCAN+rVV10": -67.8, "HSE06+rVV10": -70.3, "rev-vdW-DF2": -62.2, "RPBE": -60.6, "spread_in_decades": 9.7}, "at_400_C": {"r²SCAN+rVV10": -31.8, "HSE06+rVV10": -33.2, "rev-vdW-DF2": -28.7, "RPBE": -27.8, "spread_in_decades": 5.4}}, "landing_from_above": {"height_A": 2.6, "nearest_neighbours_A": {"O": [3.0, 3.02, 3.02]}, "guest_hirshfeld_moment_muB": 1.69, "guest_bader_charge_e": 0.06, "largest_move_of_a_sheet_atom_A": 0.03, "cell_moment_muB": {"r²SCAN+rVV10": 2.0, "HSE06+rVV10": 2.0, "rev-vdW-DF2": 2.0, "RPBE": 2.0}, "highest_filled_and_lowest_empty_level_from_the_upper_vacuum_eV": {"r²SCAN+rVV10": [-3.69, -2.39], "HSE06+rVV10": [-3.9, -2.18]}}, "top_of_the_path": {"height_A": 0.19, "nearest_neighbours_A": {"N": [2.26], "O": [2.41], "B": [2.48, 2.61, 2.61]}, "guest_hirshfeld_moment_muB": 0.43, "guest_bader_charge_e": 0.87, "sheet_bonds_opened": ["B–N from 1.45 to 3.68 Å"], "largest_move_of_a_sheet_atom_A": 2.45, "cell_moment_muB": {"r²SCAN+rVV10": 0.0, "HSE06+rVV10": 0.0, "rev-vdW-DF2": 0.0, "RPBE": 0.0}, "highest_filled_and_lowest_empty_level_from_the_upper_vacuum_eV": {"r²SCAN+rVV10": [-4.07, -2.78], "HSE06+rVV10": [-4.32, -2.65]}, "energy_of_bending_the_sheet_alone_eV": 8.58}, "path": {"about": "From above to below, in r²SCAN+rVV10. Energies count from the landing from above, and the images' include the smearing's entropy.", "steps": [{"minimum_eV": 0.0, "height_A": 2.6, "nearest_neighbours_A": {"O": [3.0, 3.02, 3.02]}}, {"hop": "climbed", "top_eV": 5.98, "images_height_A": [2.6, 2.84, 2.81, 1.94, 0.19, -1.58, -2.24, -2.62, -2.6], "images_eV": [0.0, 0.13, 0.63, 3.35, 5.98, 4.33, 2.73, 0.21, 0.0], "images_cell_moment_muB": [2.0, 2.0, 2.0, 0.0, 0.0, 0.0, 0.0, 2.0, 2.0]}, {"minimum_eV": 0.0, "height_A": -2.6, "nearest_neighbours_A": {"O": [3.0, 3.02, 3.02]}}], "crosses_this_far_from_the_axis_A": 1.2, "higher_paths_tops_eV": [6.17]}, "structures": {"about": "Cartesian positions in Å, from r²SCAN+rVV10, of the guest and of 24 of the sheet's atoms about its way.", "cell": [[14.996, 0.0, 0.0], [-7.498, 12.987, 0.0], [0.0, 0.0, 14.0]], "empty": ["O 1.34 -0.77 0.00", "B -1.22 2.17 0.00", "O 0.00 1.54 0.00", "B -2.50 4.33 0.00", "N -1.25 3.62 0.00", "B 1.27 -2.14 0.00", "N 2.51 -2.89 0.00", "B 2.49 -0.03 0.00", "N 3.76 -0.73 0.00", "B 1.22 2.17 0.00", "N 2.46 1.42 0.00", "B 0.00 4.34 0.00", "N 1.25 3.62 0.00", "B 3.72 2.15 0.00", "N -3.76 -0.73 0.00", "B -3.76 -2.17 0.00", "N -2.51 -2.89 0.00", "B -2.49 -0.03 0.00", "O -1.34 -0.77 0.00", "B -3.72 2.15 0.00", "N -2.46 1.42 0.00", "N -3.74 3.60 0.00", "B -1.27 -2.14 0.00", "N 0.00 -2.84 0.00"], "landing_from_above": ["Pb 0.00 0.01 2.61", "O 1.33 -0.77 0.02", "B -1.22 2.18 0.01", "O 0.00 1.54 0.03", "B -2.50 4.33 0.00", "N -1.25 3.62 -0.01", "B 1.27 -2.15 0.01", "N 2.51 -2.89 0.00", "B 2.50 -0.03 0.01", "N 3.76 -0.73 0.00", "B 1.22 2.18 0.01", "N 2.46 1.42 -0.01", "B 0.00 4.34 0.00", "N 1.25 3.62 -0.01", "B 3.73 2.15 -0.01", "N -3.76 -0.73 -0.01", "B -3.76 -2.17 0.00", "N -2.51 -2.89 -0.01", "B -2.50 -0.03 0.00", "O -1.33 -0.77 0.02", "B -3.73 2.15 -0.01", "N -2.46 1.42 -0.01", "N -3.74 3.60 -0.01", "B -1.27 -2.15 0.00", "N 0.00 -2.84 -0.01"], "top_of_the_path": ["Pb -0.73 0.94 0.46", "O 1.31 -0.77 0.31", "B -0.77 2.87 2.02", "O 0.56 2.44 2.20", "B -2.47 4.26 0.42", "N -1.16 3.70 0.89", "B 1.24 -2.14 0.02", "N 2.47 -2.90 0.08", "B 2.49 -0.01 0.47", "N 3.73 -0.73 0.29", "B 1.37 2.39 1.02", "N 2.49 1.44 0.73", "B 0.05 4.38 0.38", "N 1.28 3.65 0.31", "B 3.74 2.15 0.38", "N -3.88 -0.81 -0.81", "B -3.83 -2.23 -0.64", "N -2.55 -2.94 -0.58", "B -2.68 -0.08 -0.95", "O -1.44 -0.85 -0.98", "B -3.71 2.07 -0.35", "N -2.58 1.31 -0.78", "N -3.68 3.51 0.09", "B -1.32 -2.19 -0.61", "N -0.03 -2.82 -0.28"]}, "run_times": ["relaxation with r²SCAN+rVV10 in our DFT code (2 atoms): 4 s on 8 vCPUs (AMD EPYC).", "starting structures, relaxed by the learned potential PET-MAD-S 1.6 (71 atoms): 59 s on 4 vCPUs (AMD EPYC).", "r²SCAN+rVV10 relaxations in our DFT code, with searches for lower electronic states, 10 runs (71 to 72 atoms): 30 to 536 s each on 16 vCPUs (AMD EPYC, AMD EPYC 9755, Intel Xeon).", "a search for resting places and paths, by the learned potential PET-MAD-S 1.6 (72 atoms): 468 s on 8 vCPUs (Intel Xeon).", "r²SCAN+rVV10 climbing elastic band in our DFT code, with a search for lower electronic states at its top, 2 runs (72 atoms): 1,742 to 1,902 s each on 16 vCPUs (Intel Xeon).", "single points in our DFT code, with searches for lower electronic states, by r²SCAN+rVV10, rev-vdW-DF2, RPBE, 4 runs (1 to 72 atoms): 58 to 237 s each on 16 vCPUs (AMD EPYC, AMD EPYC 9755, Intel Xeon).", "HSE06+rVV10 single point in our DFT code, started from r²SCAN+rVV10's, with searches for lower electronic states, 3 runs (1 to 72 atoms): 20 to 38 s each on one H100.", "single points in our DFT code, with searches for lower electronic states, by r²SCAN+rVV10 (71 atoms): 179 s on 16 vCPUs (Intel Xeon).", "HSE06+rVV10 single point in our DFT code, started from r²SCAN+rVV10's, with searches for lower electronic states (71 atoms): 20 s on one H200.", "r²SCAN+rVV10 relaxation of the solid metal in our DFT code (1 atoms): 9 s on 8 vCPUs (AMD EPYC)."]}